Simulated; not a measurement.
{"formula": "SrBi2PdO6", "space_group": "R3", "property": "band gap", "method": {"name": "HSE06, without phonons or spin–orbit coupling, but for the values that name the coupling", "program": "dft", "known_error": "We have no test on such crystals, and in our tests on nine compounds of Pd, Pt or Ir without moments, none an oxide, fluoride or chloride, HSE06 missed the measured gap by 0.3 eV on average, either way."}, "notes": ["HSE06's band edges were sought on its k-mesh, at points where the ground state's bands lie at or near their edges, and where its own levels pointed to a narrower gap. So a place that symmetry doesn't fix is usually taken from those bands, and is only rough.", "The change that spin–orbit coupling makes to the gap is from HSE06 made self-consistent with it.", "Coordinates of k are in the reciprocal axes of the conventional cell."], "values": {"band_gap_eV": 2.23, "gap_type": "indirect", "valence_top_at": "near k = (0, 0.2, 1)", "conduction_bottom_at": "zone-boundary point k = (0, 0.5, 1)", "least_direct_gap_eV": 2.28, "least_direct_gap_at": "zone-boundary point k = (0, 0.5, 1)", "band_gap_with_spin_orbit_eV": 2.14, "least_direct_gap_with_spin_orbit_eV": 2.19}, "structure": {"cell": {"a": 5.918, "c": 14.799}, "sites": [["Sr", "3a", 0, 0, 0], ["Bi", "3a", 0, 0, 0.2205], ["Bi", "3a", 0, 0, 0.7302], ["Pd", "3a", 0, 0, 0.5226], ["O", "9b", 0.015, 0.7527, 0.6083], ["O", "9b", 0.0598, 0.333, 0.1199]], "relaxed_in": "r²SCAN", "starting_structure": "a calculated one from the Alexandria database"}, "ground_state": {"method": "r²SCAN", "program": "dft", "energy_above_hull_meV_per_atom": 126, "band_gap_eV": 1.29, "band_gap_with_spin_orbit_eV": 1.23, "magnetic_order": "none"}, "run_times": {"this_property": ["HSE06 single point with band energies, 2 runs (10 atoms, bands at 3 k-points): 31 s (3×3×3 k-mesh) and 45 s (100 k-points) on 16 vCPUs (Intel Xeon).", "HSE06+SOC single point with band energies (10 atoms, 3×3×3 k-mesh, bands at 3 k-points): 2.7 min on 16 vCPUs (Intel Xeon).", "Together these used 64 vCPU-minutes."]}}